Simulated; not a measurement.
{"formula": "Na3TbMo2O6", "space_group": "C2/m", "property": "effective masses", "method": {"name": "r²SCAN+U without spin–orbit coupling or phonons, as the bare bands' conductivity masses, averaged over each edge's carriers at 300 K", "program": "Our DFT code and BoltzTraP2 26.3.1"}, "notes": ["A carrier's mass is the harmonic mean over directions.", "The distance to the next band is the least at one k-point, among the states within 0.1 eV of the edge.", "Real 4f levels, which are left out, can lie within the gap, and then take the place of a band edge.", "The moments are held in their order, which a real crystal may have lost at 300 K. Another order, even of nearly the same energy, can halve or double a heavy mass.", "These masses can depend strongly on the U, and with the same U two codes differed by a quarter in one of our tests. Real carriers in such a crystal may hop as small polarons, which are left out.", "Coordinates of k are in the reciprocal axes of the conventional cell.", "The remaining notes are on the crystal's structure and ground state.", "Tb is calculated as trivalent, with its 4f electrons held in the core, so their moment and levels are left out. Its PAW file is pslibrary's, regenerated with an added f projector that was set by agreement with VASP.", "The gap in r²SCAN+U may be too narrow, but a U on Mo or W can also open a gap in a crystal that is really a metal.", "r²SCAN+U can choose the wrong magnetic order, or give one to a crystal that really has none."], "caution": "Some of these results are doubtful; see the notes after them.", "structure": {"cell": {"a": 5.611, "b": 9.718, "c": 5.771, "beta": 108.78}, "sites": [["Na", "2a", 0, 0, 0], ["Na", "4g", 0, 0.3286, 0], ["Tb", "2d", 0, 0.5, 0.5], ["Mo", "4h", 0, 0.1664, 0.5], ["O", "4i", 0.2251, 0, 0.7161], ["O", "8j", 0.2441, 0.3266, 0.7139]], "relaxed_in": "r²SCAN+U (U = 2.7 eV on Mo)", "starting_structure": "a calculated one from the Alexandria database"}, "values": {"electron_mass_mₑ": 0.45, "electron_masses_by_direction_mₑ": {"at 30° from the normal to the bc plane": 0.44, "along b": 0.45, "at 30° from c": 0.46}, "electron_density_of_states_mass_mₑ": 0.44, "effective_density_of_conduction_states_at_300_K_per_cm3": 7.3e+18, "conduction_bottom_at": "Γ", "distance_to_the_next_conduction_band_of_its_spin_eV": 0.52, "hole_mass_mₑ": 4.3, "hole_masses_by_direction_mₑ": {"at 13° from a": 3.6, "along b": 4.4, "at 13° from the normal to the ab plane": 5.2}, "hole_density_of_states_mass_mₑ": 6.1, "effective_density_of_valence_states_at_300_K_per_cm3": 3.7e+20, "valence_top_at": "zone-boundary point k = (0, 1, 0)", "distance_to_the_next_valence_band_of_its_spin_eV": 0.04}, "ground_state": {"method": "r²SCAN+U", "program": "our DFT code", "energy_above_hull_meV_per_atom": 15, "magnetic_order_without_4f_moments": "antiferromagnetic"}, "notes_on_the_results": {"notes": ["HSE06 puts the conduction bottom at zone-boundary point k = (0, 1, 0.5), so the electrons' masses may differ from these.", "The remaining notes are on the crystal's structure and ground state.", "A U works against bonds between atoms of Mo or W, and favours moments in their place: in our tests with r²SCAN, it removed the pairs of MoO₂'s measured structure, and took the real La₂Mo₂O₇ from 9 to 67 meV per atom above the hull. Here such atoms have moments and lie near enough to bond, so those moments, the structure and any gap may be false, and the crystal may seem more stable than it is."], "on_the_method": {"known_error": "We have no test on magnets or on bands as narrow as its holes', whose masses depend strongly on the functional and the U, and whose real carriers often hop as small polarons."}}, "run_times": {"this_property": ["Our DFT code, r²SCAN+U single point with band energies, 5 runs (12 atoms, 256 k-points, spin-polarised): from 18 s (bands at 107 k-points) to 65 s (bands at 320 k-points) on 16 vCPUs (AMD EPYC), summing to 3.5 min.", "BoltzTraP2, band interpolation and Boltzmann transport (12 atoms, 10 bands, 482 irreducible k-points): 12 s on 4 vCPUs (AMD EPYC).", "Together these used 56 vCPU-minutes."]}}